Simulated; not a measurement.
{"formula": "YHf4Rh5", "space_group": "P4/mmm", "property": "Bader charges", "method": {"name": "r²SCAN, with Bader's analysis of the density", "program": "our DFT code", "known_error": "In our tests on over 100 crystals, our DFT code's and VASP's mean charges of an element differed by 0.01 e in the median, and by about 0.3 e at most, in perchlorates, where our DFT code's match a calculation with all the electrons."}, "notes": ["Sites are numbered by element in the order of the structure's list, and are given only where an element's atoms differ by 0.05 e or more.", "A Bader charge is not an oxidation state: in a salt it's usually smaller, and in an alloy it also counts how the atoms share the space.", "Our own script averages the atoms' charges, and gives any maximum of the density on a bond between two like atoms of a non-metal or metalloid to those atoms.", "Electrons between the atoms, as in an electride, count as an atom's unless the density has a maximum there.", "The values leave out spin–orbit coupling."], "values": {"mean_charges_e": {"Y": 1.59, "Hf": 1.64, "Rh": -1.63}, "charges_of_unlike_sites_e": {"Rh1": -1.61, "Rh2": -1.7, "Rh3": -1.57}, "mean_basin_volumes_Å3": {"Y": 15.7, "Hf": 13.1, "Rh": 22.2}}, "structure": {"cell": {"a": 3.259, "c": 16.865}, "sites": [["Y", "1a", 0, 0, 0], ["Hf", "2g", 0, 0, 0.2095], ["Hf", "2g", 0, 0, 0.4043], ["Rh", "1d", 0.5, 0.5, 0.5], ["Rh", "2h", 0.5, 0.5, 0.1246], ["Rh", "2h", 0.5, 0.5, 0.3116]], "relaxed_in": "r²SCAN", "starting_structure": "a calculated one from the Alexandria database"}, "ground_state": {"method": "r²SCAN", "program": "our DFT code", "energy_above_hull_meV_per_atom": 26, "magnetic_order": "none"}, "run_times": {"this_property": ["Our DFT code, r²SCAN single point with Bader charges (10 atoms, 484 k-points): 41 s on 4 vCPUs (AMD EPYC)."]}}